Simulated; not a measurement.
{"formula": "Hf3Ni2Cu", "space_group": "Cmmm", "property": "relaxed structure and formation energy", "method": {"name": "r²SCAN", "program": "dft", "known_error": "On alloys and other crystals with few anions or none in our tests, it missed measured formation enthalpies by 0.05 eV per atom and volumes by 1.5% on average. Its competing phases and elements may have used any of our builds. Put on one zero, their energies agreed within 0.13 meV per atom in nine of ten, but about one magnetic run in fifty ended in another state."}, "notes": ["A learned potential took the relaxation's first steps, and DFT finished it. No distortion of lower symmetry was looked for, except any that an order of spins or orbitals brings, so the crystal may be unstable against one.", "The values with spin–orbit coupling rest on a further run, with no atom moved. All the others leave it out.", "The hull is built from a list of measured and predicted phases of these elements, in the same method. Most of those were relaxed by a learned potential and then loosely by DFT, which in a few left the potential's cell as it was.", "In our tests the cohesive energies of 22 transition metals missed by 0.4 eV per atom on average, and a compound carries its elements' errors in proportion.", "The states at the Fermi level are averaged over about 0.1 eV.", "A label such as Hf1 counts that element's sites, in the structure's order.", "The formation energy is relative to hcp Hf, ferromagnetic fcc Ni and fcc Cu.", "Our list of phases has no other structure of this formula, so none was compared."], "values": {"formation_energy_eV_per_atom": -0.287, "energy_above_hull_meV_per_atom": 106, "cohesive_energy_eV_per_atom": 5.67, "band_gap_eV": 0.0, "states_at_fermi_level_per_eV_per_atom": 0.89, "unenhanced_sommerfeld_coefficient_mJ_per_K2_per_mol_of_atoms": 2.09, "density_g_per_cm3": 12.36, "volume_Å3_per_atom": 16.05, "magnetic_order": "none", "formation_energy_with_spin_orbit_eV_per_atom": -0.294, "band_gap_with_spin_orbit_eV": 0.0, "states_at_fermi_level_with_spin_orbit_per_eV_per_atom": 0.89, "dimensions_of_bonding": 3, "is_polar": false, "nearest_neighbours_Å": {"Hf–Ni": 2.7, "Hf–Cu": 2.75}, "neighbours": {"Hf1": "4 Ni at 2.70 Å, 4 Cu at 2.75 Å and 6 Hf (2 at 3.18 and 4 at 3.21 Å)", "Hf2": "6 Ni (4 at 2.75 and 2 at 2.77 Å), 2 Cu at 2.79 Å and 6 Hf (2 at 3.12, 2 at 3.18 and 2 at 3.21 Å)", "Ni": "8 Hf (2 at 2.70, 4 at 2.75 and 2 at 2.77 Å), 2 Cu at 3.13 Å and 4 Ni (2 at 3.18 and 2 at 3.27 Å)", "Cu": "8 Hf (4 at 2.75 and 4 at 2.79 Å), 4 Ni at 3.13 Å and 2 Cu at 3.18 Å"}, "lowest_mixture_of_other_formulas": [{"formula": "HfNi", "space_group": "Cmcm", "share_of_atoms": 0.667, "formation_energy_eV_per_atom": -0.5, "structure_is_from": "the Materials Project"}, {"formula": "Hf7Cu10", "space_group": "Cmce", "share_of_atoms": 0.218, "formation_energy_eV_per_atom": -0.19, "structure_is_from": "the Materials Project"}, {"formula": "Hf2Cu", "space_group": "I4/mmm", "share_of_atoms": 0.115, "formation_energy_eV_per_atom": -0.153, "structure_is_from": "the Materials Project"}], "energy_above_that_mixture_meV_per_atom": 106}, "structure": {"cell": {"a": 4.493, "b": 13.487, "c": 3.178}, "sites": [["Hf", "2a", 0, 0, 0], ["Hf", "4i", 0, 0.3303, 0], ["Ni", "4j", 0, 0.1618, 0.5], ["Cu", "2c", 0.5, 0, 0.5]], "relaxed_in": "r²SCAN", "before_relaxation": {"source": "a calculated one from the Alexandria database", "space_group": "Cmmm", "cell": {"a": 4.535, "b": 13.605, "c": 3.177}, "sites": [["Hf", "2a", 0, 0, 0], ["Hf", "4i", 0, 0.3298, 0], ["Ni", "4j", 0, 0.1617, 0.5], ["Cu", "2c", 0.5, 0, 0.5]]}}, "notes_on_the_results": {"notes": ["No lower state came from starting with parallel or opposed spins."]}, "run_times": {"relaxation_and_ground_state": ["The learned potential PET-OMat, first guess at the structure, which DFT may not use (6 atoms): 10 s on 4 vCPUs (Intel Xeon).", "r²SCAN single point, 19 runs: from 9 s (6 atoms, 336 k-points, spin-polarised, light settings) to 38 s (12 atoms, 192 k-points, spin-polarised, light settings) on 4 vCPUs (AMD EPYC), summing to 5.4 min.", "r²SCAN relaxation (6 atoms, 384 k-points, 4 steps): 16 s on 4 vCPUs (AMD EPYC).", "r²SCAN single point with band energies (6 atoms, 432 k-points, bands at 359 k-points): 11 s on 16 vCPUs (AMD EPYC).", "r²SCAN single point with density of states (6 atoms, 243 k-points, 1,944-point k-mesh for the density of states): 16 s on 4 vCPUs (AMD EPYC).", "r²SCAN+SOC single point with density of states (6 atoms, 243 k-points, 1,944-point k-mesh for the density of states): 26 s on 16 vCPUs (AMD EPYC).", "Together these used 34 vCPU-minutes."]}}